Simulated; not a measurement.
{"formula": "C2H10Li2N2O8S2", "space_group": "C2/c", "property": "spin–orbit splittings at the band edges", "method": {"name": "r²SCAN with spin–orbit coupling", "program": "dft", "known_error": "In our tests on 11 semiconductors with no atom heavier than tellurium, r²SCAN's split-off energies were typically 5% under the measured ones (in Carrier and Wei, arXiv:cond-mat/0403409), while its gaps are usually too narrow, and its spin splittings have had only one test against measurement (Sakano et al., arXiv:1205.3005)."}, "notes": ["The bands, and so the gap, were made self-consistent with spin–orbit coupling, with no atom moved.", "The crystal has an inversion, which with time reversal keeps every level twofold, so no band's spins are split.", "Coordinates of k are in the reciprocal axes of the conventional cell.", "The remaining notes are on the crystal's structure and ground state.", "The gap in r²SCAN+rVV10 is typically 20 to 30% too narrow, by our tests."], "values": {"r²SCAN_gap_without_the_coupling_eV": 6.58, "r²SCAN_gap_with_the_coupling_eV": 6.58, "valence_top_at": "near k = (0, 0.5, 0)", "conduction_bottom_at": "Γ", "valence_spin_splitting_meV": 0, "valence_spin_splitting_coefficient_α_eV_Å": 0, "conduction_spin_splitting_meV": 0, "conduction_spin_splitting_coefficient_α_eV_Å": 0}, "structure": {"cell": {"a": 18.25, "b": 4.819, "c": 10.123, "beta": 99.85}, "sites": [["Li", "8f", 0.2469, 0.0544, 0.1494], ["C", "8f", 0.0127, 0.4904, 0.0753], ["O", "8f", 0.0883, 0.0312, 0.7872], ["O", "8f", 0.1592, 0.0262, 0.0133], ["O", "8f", 0.1639, 0.3658, 0.3674], ["O", "8f", 0.2234, 0.0637, 0.8225], ["N", "8f", 0.0948, 0.4855, 0.6068], ["H", "8f", -0.0024, 0.2912, 0.1148], ["H", "8f", 0.0111, 0.3424, 0.8726], ["H", "8f", 0.113, 0.2926, 0.5827], ["H", "8f", 0.1134, 0.4844, 0.2083], ["H", "8f", 0.1198, 0.3655, 0.0561], ["S", "8f", 0.1574, 0.0576, 0.3705]], "relaxed_in": "r²SCAN+rVV10", "starting_structure": "a measured one from the Crystallography Open Database"}, "ground_state": {"method": "r²SCAN+rVV10", "program": "dft", "energy_above_hull_meV_per_atom": 52, "magnetic_order": "none"}, "notes_on_the_results": {"notes": ["Without the coupling, neither edge is a threefold level that lies clear of the other bands, so no split-off energy is given."]}, "run_times": {"this_property": ["r²SCAN single point, 2 runs (52 atoms): 7 s (25 k-points) and 13 s (96 k-points) on 16 vCPUs (AMD EPYC).", "r²SCAN single point with band energies, 2 runs (52 atoms, 25 k-points): 10 s (bands at 14 k-points) and 18 s (bands at 62 k-points) on 16 vCPUs (AMD EPYC).", "r²SCAN+SOC single point with band energies (52 atoms, 25 k-points, with a search for the band edges over many further k-points): 23 s on 16 vCPUs (AMD EPYC).", "Together these used 19 vCPU-minutes."]}}